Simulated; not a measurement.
{"formula": "Sc2HfAl", "space_group": "P4/mmm", "property": "barrier to an atom's migration", "of": {"atom": "Sc", "mechanism": "vacancy", "path": "the easiest"}, "method": {"name": "a search for hops in the learned potential PET-OMat, which gave no path to be calculated in r²SCAN", "program": "UPET 0.3.1 and ASE 3.30", "known_error": "For vacancies in eight pure metals in our tests, plain r²SCAN missed measured barriers by 0.12 eV on average."}, "notes": ["Within one search, any second potential only recalculates the energies, with no atom moved, and its figures aren't given here.", "The values leave out spin–orbit coupling."], "caution": "Some of these results are doubtful; see the notes after them.", "values": {"barrier_eV": null}, "structure": {"cell": {"a": 4.36, "c": 4.451}, "sites": [["Sc", "2e", 0, 0.5, 0.5], ["Hf", "1a", 0, 0, 0], ["Al", "1c", 0.5, 0.5, 0]], "relaxed_in": "r²SCAN", "starting_structure": "a calculated one from the Alexandria database"}, "ground_state": {"method": "r²SCAN", "program": "dft", "energy_above_hull_meV_per_atom": 86, "magnetic_order": "ferromagnetic", "kind_of_order_is_decided_in_this_method": false}, "notes_on_the_results": {"notes": ["No barrier is given, since in the learned potential PET-OMat an atom of Hf leaves its own site and fills the vacancy, which is then no longer one of Sc.", "The search ran in the learned potential PET-OMat, in a supercell of 64 atoms that repeats every 12.3 Å, with the crystal's lattice held. The vacancy and its saddles were then relaxed again in a cell of 320 atoms (17.8 Å), whose energies are given.", "The vacancy can rest in several forms. The lowest turned up only along one of the paths, and is split, with one Sc between two empty sites that lie 5.41 Å apart (that Sc has 4 Al at 3.06 to 3.13 Å, 6 Sc at 3.11 to 3.20 Å and 2 Hf at 3.13 Å, and 2 atoms of Hf have moved up to 3.1 Å). Another, which is 0.74 eV higher, is on a single site.", "Energies are counted from the vacancy's lowest form. The lowest hops are one of 3.08 Å along ⟨110⟩, with its saddle at 1.39 eV; one of 6.23 Å along ⟨101⟩, at 1.39 eV; one of 4.45 Å along c, at 3.57 eV; one of 4.36 Å along a, at 3.76 eV; another of 6.23 Å along ⟨101⟩, at 5.79 eV. Of 7 candidate hops, 5 were followed to a saddle. The search dropped 1 of the 7 beforehand, for lying over about 5 eV halfway or for sliding to another resting place.", "As the potential relaxes them, without DFT, the hops that it followed to a saddle cross the crystal in the ab plane at 1.39 eV, which fails a check and may be far off. That figure doesn't count as a value. Every barrier, place, length and energy here, but the perfect crystal's, comes from structures that the learned potential relaxed and DFT didn't.", "The remaining notes are on the crystal's structure and ground state.", "The magnetic order is undecided, since the lowest states are too close to rank with confidence. DFT often gives a metal weak moments that the real one lacks, so this one's may not be real."]}, "run_times": {"this_property": ["The learned potential PET-OMat, relaxations and nudged elastic bands for a vacancy's hops, then single points of the smaller cell in MACE-MPA-0 (63 atoms, at least 5 paths, minima and saddles relaxed again with 319 atoms): 53 min on 16 vCPUs (AMD EPYC)."]}}